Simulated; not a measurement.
{"material": "amorphous Al₂Si₂O₇ on monolayer MoSe₂", "family": "amorphous insulators on monolayer channels", "design": {"channel": "MoSe2", "host": "Si", "guest": "Al", "share": 0.5, "nitrogen": 0}, "what": "one periodic stack of amorphous Al₂Si₂O₇ and monolayer MoSe₂, with two interfaces", "formula": "Al26Mo12H8O95Se24Si26", "method": "A stack is periodic, with one perfect trigonal prismatic sheet of 12 formula units between the two faces of a film of the insulator. The film was melted and quenched alone by the learned potential PET-MAD, with every mass set to 25 u, and four hydrogens on each face, which extra anions balance (two H₂O in an oxide). Restraints kept it within 21 Å, the anions apart, and each hydrogen on an anion near its face. That potential, with D3's dispersion, laid the sheet on the film and set the stack's height. Then r²SCAN+rVV10 relaxed its atoms for up to about eight steps at Γ, and r²SCAN at one other k-point lined up the sheet and the film's middle by the potentials at their atoms. The insulator's edges are medians over 6 cells of the glass alone, which PET-MAD quenched and r²SCAN relaxed. They are from PBE0 with 1/ε∞ of exact exchange, in one snapshot of PET-MAD's zero-point and 300 K vibrations. The sheet is cut from the 2H crystal, as r²SCAN+rVV10 relaxes that. Its edges are the free sheet's in HSE06, each moved as spin–orbit coupling moves r²SCAN's. The code is our DFT code, but for the crystal, the spin–orbit shifts and the glass's ε∞, which are VASP's.", "check_against_measurements": {"summary": "This method failed its check, against 20 barriers for holes by photoemission on MoS₂ and WS₂ of one or more layers. A change of insulator was 1.31 eV off (root mean square), where 0.5 was allowed and predicting no change gives 1.28. The values were 1.0 eV off, and the worst, one each of TiO₂ and ZnO, 2.5 eV. Three changes of channel on silica were 0.95 eV off, against 0.57. Six conduction edges by internal photoemission were from 0.4 eV too low to 1.4 eV too high. These figures are from before hydrogen was tethered to the anions in the melt. The channel's gap, which the barrier for electrons subtracts, is unchecked, as are the density, the permittivity and the bonds.", "properties": {}}, "caveats": ["The barriers rest on the dipoles of the film's faces, which the potential and the assumed amount of hydrogen set, and the standard errors leave that out. The potential feels no long-range field, and nothing keeps a film unpolarised. So a stack's barriers are for the film's middle, between faces whose own can differ by 2 eV. An insulator that is grown on a sheet may meet it quite differently, and its screening of the sheet's gap isn't included.", "A stack has a gap if r²SCAN gives it over 0.3 eV at its one k-point. The others are averaged in, and the mean is unsound if they are the majority.", "By our own rule, a cell is partly crystallised if its cations' strongest Bragg peak is over half a perfect crystal's. Glassy ones have 0.15 to 0.4 of it, and some lie between.", "The hybrid's gaps of these glasses can miss those of real films by about 2 eV either way. Silica's is 9.9 eV against a measured 8.9 (Afanas'ev and Stesmans, 2000).", "The quick quench leaves defects in some films, such as molecules of water, or silicon with under four anions."], "this_stack": {"electron_barrier_ev": 1.933, "hole_barrier_ev": 4.822, "r2scan_gap_at_one_k_point_ev": 2.006}, "mean_of_all_stacks": {"electron_barrier_ev": 2.171, "hole_barrier_ev": 4.585, "percent_with_a_gap": 100.0}, "partly_crystallised": false, "strongest_bragg_peak_of_the_cations": 0.213, "closest_pair_across_without_hydrogen": {"atoms": "Se–O", "angstrom": 3.05}, "hydrogens_on_no_anion": 0, "oxygens_with_two_or_more_hydrogens": 0, "silicons_with_under_four_anions": 0, "quench_ps": 14.4, "structure_from_learned_potential": {"lattice_angstrom": [[11.46, 0.0, 0.0], [-5.73, 9.924, 0.0], [0.0, 0.0, 27.925]], "sites_fractional": [["Mo", 0.1817, 0.6846, 0.0572], ["Se", 0.8482, 0.351, 0.9977], ["Se", 0.8502, 0.3556, 0.115], ["Mo", 0.3484, 0.0179, 0.059], ["Se", 0.0165, 0.6866, 0.9977], ["Se", 0.0153, 0.6843, 0.1165], ["Mo", 0.1816, 0.1849, 0.0582], ["Se", 0.8488, 0.8513, 0.9987], ["Se", 0.8488, 0.8517, 0.1171], ["Mo", 0.3484, 0.5184, 0.0577], ["Se", 0.0154, 0.184, 0.9983], ["Se", 0.0141, 0.1851, 0.1165], ["Mo", 0.5154, 0.8516, 0.0581], ["Se", 0.1828, 0.5185, 0.9978], ["Se", 0.1815, 0.5182, 0.1165], ["Mo", 0.5156, 0.3525, 0.0585], ["Se", 0.1824, 0.0181, 0.9994], ["Se", 0.181, 0.0181, 0.1178], ["Mo", 0.6821, 0.6851, 0.0578], ["Se", 0.3491, 0.351, 0.999], ["Se", 0.348, 0.3521, 0.1176], ["Mo", 0.8487, 0.018, 0.0577], ["Se", 0.5153, 0.6854, 0.9986], ["Se", 0.515, 0.6845, 0.1172], ["Mo", 0.6829, 0.1855, 0.0581], ["Se", 0.3495, 0.8531, 0.9988], ["Se", 0.3472, 0.8493, 0.1171], ["Mo", 0.8496, 0.5201, 0.0564], ["Se", 0.5156, 0.1851, 0.0007], ["Se", 0.5162, 0.1864, 0.1177], ["Mo", 0.0153, 0.8511, 0.058], ["Se", 0.6805, 0.5178, 0.9981], ["Se", 0.6842, 0.5195, 0.1167], ["Mo", 0.0159, 0.3522, 0.057], ["Se", 0.682, 0.0186, 0.9986], ["Se", 0.6828, 0.0187, 0.1171], ["Si", 0.9313, 0.1992, 0.5338], ["O", 0.7362, 0.7861, 0.7555], ["Si", 0.4018, 0.9556, 0.2597], ["O", 0.8001, 0.5729, 0.4404], ["Si", 0.3765, 0.1671, 0.793], ["Si", 0.2815, 0.7747, 0.5921], ["Al", 0.3054, 0.1331, 0.6859], ["O", 0.4805, 0.7857, 0.3836], ["O", 0.3674, 0.4285, 0.7063], ["Si", 0.6921, 0.1546, 0.6459], ["O", 0.9446, 0.2315, 0.3814], ["Al", 0.511, 0.306, 0.4942], ["O", 0.5123, 0.1761, 0.5315], ["O", 0.0969, 0.3054, 0.2243], ["O", 0.3108, 0.4284, 0.4878], ["Si", 0.6962, 0.9022, 0.7727], ["Al", 0.5219, 0.5209, 0.6695], ["O", 0.593, 0.5301, 0.2286], ["O", 0.9054, 0.8422, 0.4605], ["O", 0.5129, 0.6804, 0.4756], ["O", 0.5242, 0.4199, 0.6251], ["O", 0.7689, 0.8855, 0.2737], ["O", 0.1245, 0.4183, 0.4344], ["O", 0.2182, 0.3177, 0.8886], ["O", 0.3792, 0.524, 0.3983], ["O", 0.1192, 0.1107, 0.5048], ["Si", 0.5891, 0.5057, 0.2872], ["O", 0.5528, 0.5023, 0.7887], ["O", 0.3251, 0.0392, 0.2764], ["O", 0.8301, 0.9088, 0.6448], ["O", 0.2741, 0.2446, 0.2614], ["O", 0.6911, 0.0265, 0.6234], ["Al", 0.8985, 0.2203, 0.8003], ["O", 0.0857, 0.5237, 0.2312], ["O", 0.1711, 0.995, 0.4279], ["O", 0.1047, 0.0666, 0.8517], ["O", 0.8127, 0.048, 0.7896], ["Si", 0.2844, 0.1559, 0.4122], ["Si", 0.4674, 0.899, 0.8187], ["O", 0.0966, 0.8505, 0.5216], ["O", 0.0455, 0.5628, 0.8191], ["O", 0.2176, 0.2536, 0.4185], ["Al", 0.8804, 0.4428, 0.7963], ["O", 0.0646, 0.811, 0.8322], ["O", 0.6248, 0.2115, 0.6073], ["Al", 0.5378, 0.6953, 0.4141], ["O", 0.5016, 0.0033, 0.7736], ["O", 0.2525, 0.8144, 0.2523], ["Al", 0.3407, 0.5303, 0.3343], ["Si", 0.8288, 0.7216, 0.4235], ["O", 0.1741, 0.7311, 0.6357], ["O", 0.5045, 0.9967, 0.8652], ["O", 0.6373, 0.9198, 0.7214], ["O", 0.3648, 0.1685, 0.6262], ["O", 0.1889, 0.3778, 0.3362], ["O", 0.3805, 0.1226, 0.9006], ["O", 0.8808, 0.0531, 0.561], ["O", 0.2119, 0.7102, 0.5412], ["O", 0.9428, 0.5134, 0.6869], ["O", 0.2414, 0.854, 0.3545], ["Al", 0.9379, 0.9663, 0.2757], ["Si", 0.1011, 0.9567, 0.8135], ["O", 0.6759, 0.5887, 0.7007], ["Si", 0.9638, 0.3072, 0.4331], ["O", 0.3698, 0.9372, 0.592], ["O", 0.8566, 0.2803, 0.2125], ["O", 0.9077, 0.3403, 0.7524], ["O", 0.2834, 0.6458, 0.316], ["Al", 0.3802, 0.8116, 0.3461], ["Si", 0.5239, 0.966, 0.7193], ["O", 0.8282, 0.246, 0.5524], ["Si", 0.123, 0.1925, 0.2485], ["O", 0.9647, 0.3377, 0.2973], ["O", 0.1456, 0.7381, 0.4485], ["O", 0.2087, 0.9597, 0.6925], ["O", 0.572, 0.8405, 0.8117], ["O", 0.0842, 0.3033, 0.5474], ["O", 0.5813, 0.105, 0.6891], ["Si", 0.0314, 0.2743, 0.3327], ["O", 0.9526, 0.7531, 0.3818], ["Al", 0.7037, 0.6107, 0.7636], ["Si", 0.0003, 0.3651, 0.2403], ["O", 0.4772, 0.9301, 0.3023], ["O", 0.1146, 0.7311, 0.7403], ["Al", 0.1329, 0.8328, 0.4035], ["Al", 0.1614, 0.6427, 0.2751], ["O", 0.7453, 0.5987, 0.306], ["Al", 0.1958, 0.3186, 0.6771], ["O", 0.57, 0.6832, 0.6485], ["Al", 0.1694, 0.8731, 0.2974], ["Al", 0.3721, 0.2083, 0.2998], ["Si", 0.4727, 0.5482, 0.5051], ["O", 0.4859, 0.5521, 0.3082], ["O", 0.5323, 0.3471, 0.2982], ["O", 0.4107, 0.2267, 0.7374], ["O", 0.3625, 0.2849, 0.5463], ["O", 0.2615, 0.3333, 0.6208], ["O", 0.0347, 0.0464, 0.2246], ["O", 0.3126, 0.7829, 0.8186], ["Si", 0.162, 0.2258, 0.8414], ["Si", 0.5172, 0.1428, 0.8746], ["O", 0.8355, 0.5643, 0.77], ["Si", 0.9526, 0.3804, 0.6953], ["Si", 0.7714, 0.9573, 0.5999], ["O", 0.4942, 0.0194, 0.2125], ["Si", 0.2581, 0.4063, 0.4305], ["O", 0.3023, 0.2651, 0.8053], ["O", 0.8344, 0.3066, 0.8348], ["O", 0.6545, 0.2451, 0.901], ["O", 0.4645, 0.5726, 0.5623], ["Al", 0.15, 0.7386, 0.8036], ["O", 0.3903, 0.726, 0.6041], ["Al", 0.4478, 0.1037, 0.5872], ["O", 0.5558, 0.4752, 0.4943], ["Si", 0.8456, 0.4837, 0.4707], ["O", 0.8862, 0.3928, 0.4366], ["O", 0.0439, 0.6797, 0.3008], ["Si", 0.516, 0.7062, 0.5951], ["O", 0.9242, 0.7823, 0.6945], ["O", 0.7088, 0.3715, 0.4998], ["O", 0.8401, 0.2614, 0.6628], ["O", 0.3089, 0.1509, 0.3564], ["Al", 0.0631, 0.9527, 0.4849], ["O", 0.6955, 0.7117, 0.401], ["O", 0.6524, 0.8269, 0.5725], ["Al", 0.0533, 0.9571, 0.7068], ["O", 0.4147, 0.2172, 0.4458], ["Si", 0.3825, 0.3143, 0.6025], ["Al", 0.4117, 0.3882, 0.7609], ["O", 0.0236, 0.1436, 0.3018], ["O", 0.0246, 0.9632, 0.7669], ["Al", 0.7536, 0.7679, 0.6827], ["O", 0.0145, 0.8777, 0.2987], ["O", 0.0663, 0.2645, 0.813], ["O", 0.2616, 0.0152, 0.797], ["Al", 0.2252, 0.8116, 0.6897], ["O", 0.9634, 0.5745, 0.5084], ["Al", 0.9457, 0.6453, 0.7169], ["O", 0.1558, 0.147, 0.6925], ["O", 0.0919, 0.3805, 0.6895], ["O", 0.5091, 0.2146, 0.8238], ["Al", 0.9102, 0.7008, 0.3203], ["O", 0.3858, 0.848, 0.7004], ["Al", 0.6894, 0.2583, 0.5455], ["Al", 0.2051, 0.2704, 0.5245], ["O", 0.9154, 0.1941, 0.4748], ["Si", 0.1055, 0.7211, 0.505], ["H", 0.7023, 0.8226, 0.2953], ["H", 0.7818, 0.2792, 0.2285], ["H", 0.5726, 0.0089, 0.2116], ["H", 0.68, 0.5626, 0.2145], ["H", 0.7346, 0.2723, 0.8797], ["H", 0.2672, 0.2987, 0.9126], ["H", 0.333, 0.0485, 0.9225], ["H", 0.0843, 0.5209, 0.8383]]}, "structure_after_r2scan": {"lattice_angstrom": [[11.46, 0.0, 0.0], [-5.73, 9.924, 0.0], [0.0, 0.0, 27.925]], "sites_fractional": [["Mo", 0.1723, 0.7287, 0.0557], ["Se", 0.8389, 0.3954, 0.9962], ["Se", 0.8399, 0.3983, 0.1148], ["Mo", 0.3399, 0.0628, 0.0569], ["Se", 0.0063, 0.7298, 0.9962], ["Se", 0.006, 0.7287, 0.1155], ["Mo", 0.1728, 0.2295, 0.0564], ["Se", 0.8395, 0.8955, 0.9965], ["Se", 0.8394, 0.8956, 0.1158], ["Mo", 0.3393, 0.5624, 0.0561], ["Se", 0.0062, 0.2288, 0.9964], ["Se", 0.0055, 0.2288, 0.1153], ["Mo", 0.5061, 0.8958, 0.0561], ["Se", 0.1727, 0.562, 0.9963], ["Se", 0.1723, 0.5621, 0.1154], ["Mo", 0.5061, 0.3963, 0.057], ["Se", 0.1726, 0.0625, 0.9973], ["Se", 0.1726, 0.0624, 0.116], ["Mo", 0.6726, 0.7295, 0.0561], ["Se", 0.3402, 0.3957, 0.9971], ["Se", 0.3389, 0.3961, 0.1163], ["Mo", 0.8397, 0.0622, 0.056], ["Se", 0.5059, 0.7293, 0.9966], ["Se", 0.5058, 0.7291, 0.1158], ["Mo", 0.6731, 0.2296, 0.0564], ["Se", 0.3398, 0.8964, 0.9967], ["Se", 0.3383, 0.8941, 0.1156], ["Mo", 0.8394, 0.5634, 0.0554], ["Se", 0.5071, 0.2309, 0.9981], ["Se", 0.5067, 0.2296, 0.1167], ["Mo", 0.0059, 0.8955, 0.0563], ["Se", 0.6714, 0.5621, 0.9966], ["Se", 0.6741, 0.5638, 0.1157], ["Mo", 0.0058, 0.3956, 0.0558], ["Se", 0.6729, 0.0628, 0.9967], ["Se", 0.6736, 0.0623, 0.1155], ["Si", 0.9417, 0.1911, 0.536], ["O", 0.7171, 0.7535, 0.7567], ["Si", 0.4168, 0.9631, 0.2639], ["O", 0.8185, 0.5734, 0.4443], ["Si", 0.3482, 0.1279, 0.7857], ["Si", 0.2976, 0.7597, 0.5901], ["Al", 0.2805, 0.101, 0.6785], ["O", 0.4958, 0.7908, 0.3887], ["O", 0.3623, 0.4047, 0.7003], ["Si", 0.6995, 0.1356, 0.6467], ["O", 0.9542, 0.2327, 0.3844], ["Al", 0.5217, 0.3036, 0.4953], ["O", 0.5233, 0.1666, 0.5309], ["O", 0.1062, 0.3066, 0.2271], ["O", 0.3207, 0.4301, 0.4937], ["Si", 0.6722, 0.868, 0.7725], ["Al", 0.521, 0.4996, 0.668], ["O", 0.6117, 0.5216, 0.2366], ["O", 0.923, 0.8393, 0.4686], ["O", 0.525, 0.6833, 0.4806], ["O", 0.5362, 0.4034, 0.6246], ["O", 0.7837, 0.8817, 0.2802], ["O", 0.1314, 0.4148, 0.4403], ["O", 0.203, 0.2718, 0.8835], ["O", 0.3881, 0.5262, 0.4046], ["O", 0.134, 0.1077, 0.5164], ["Si", 0.6036, 0.5087, 0.2954], ["O", 0.5321, 0.4631, 0.7874], ["O", 0.3389, 0.0448, 0.2817], ["O", 0.8539, 0.9087, 0.6545], ["O", 0.2856, 0.2501, 0.265], ["O", 0.6941, 0.0014, 0.6273], ["Al", 0.8799, 0.1899, 0.7955], ["O", 0.1065, 0.532, 0.2363], ["O", 0.1839, 0.9969, 0.4341], ["O", 0.075, 0.0277, 0.8402], ["O", 0.7903, 0.0172, 0.785], ["Si", 0.2941, 0.1558, 0.4159], ["Si", 0.4487, 0.8728, 0.8184], ["O", 0.1198, 0.848, 0.5264], ["O", 0.0331, 0.5402, 0.8143], ["O", 0.2284, 0.2532, 0.4261], ["Al", 0.8701, 0.4147, 0.792], ["O", 0.0251, 0.7767, 0.8161], ["O", 0.6276, 0.1876, 0.6082], ["Al", 0.5515, 0.6985, 0.4189], ["O", 0.4946, 0.9819, 0.7743], ["O", 0.2681, 0.8206, 0.2577], ["Al", 0.3527, 0.5342, 0.3399], ["Si", 0.8451, 0.7235, 0.4296], ["O", 0.1841, 0.7026, 0.6313], ["O", 0.4758, 0.9665, 0.8652], ["O", 0.6027, 0.8731, 0.7215], ["O", 0.3681, 0.1511, 0.6228], ["O", 0.1998, 0.3823, 0.3421], ["O", 0.3571, 0.1005, 0.8994], ["O", 0.9039, 0.0544, 0.5691], ["O", 0.2341, 0.6995, 0.5381], ["O", 0.9311, 0.4874, 0.682], ["O", 0.2589, 0.862, 0.3595], ["Al", 0.9528, 0.9702, 0.2803], ["Si", 0.0684, 0.9253, 0.7983], ["O", 0.6635, 0.558, 0.7031], ["Si", 0.9723, 0.3004, 0.4372], ["O", 0.3759, 0.9217, 0.5912], ["O", 0.8764, 0.2993, 0.212], ["O", 0.9066, 0.3183, 0.7476], ["O", 0.2989, 0.6519, 0.3214], ["Al", 0.3973, 0.8186, 0.3504], ["Si", 0.5169, 0.9523, 0.7194], ["O", 0.8284, 0.2258, 0.5524], ["Si", 0.1342, 0.1956, 0.2514], ["O", 0.9768, 0.3401, 0.2996], ["O", 0.1566, 0.7358, 0.4503], ["O", 0.1697, 0.9285, 0.6777], ["O", 0.5527, 0.8125, 0.8133], ["O", 0.091, 0.3054, 0.5492], ["O", 0.6075, 0.0987, 0.6944], ["Si", 0.0427, 0.278, 0.3357], ["O", 0.9677, 0.7604, 0.3872], ["Al", 0.6865, 0.5746, 0.7653], ["Si", 0.0154, 0.373, 0.2427], ["O", 0.493, 0.9369, 0.3064], ["O", 0.1026, 0.7048, 0.7329], ["Al", 0.1466, 0.8369, 0.4074], ["Al", 0.1773, 0.6495, 0.2803], ["O", 0.7585, 0.6019, 0.3151], ["Al", 0.1946, 0.3051, 0.6677], ["O", 0.5824, 0.6698, 0.6499], ["Al", 0.185, 0.8794, 0.3023], ["Al", 0.3803, 0.2119, 0.3041], ["Si", 0.4864, 0.5455, 0.506], ["O", 0.5023, 0.5595, 0.3162], ["O", 0.5403, 0.3497, 0.3068], ["O", 0.3893, 0.1909, 0.7306], ["O", 0.3875, 0.2838, 0.5432], ["O", 0.2728, 0.3223, 0.6117], ["O", 0.0461, 0.0483, 0.2287], ["O", 0.2929, 0.7595, 0.8139], ["Si", 0.1399, 0.1893, 0.835], ["Si", 0.4893, 0.1141, 0.8724], ["O", 0.8209, 0.531, 0.7668], ["Si", 0.9555, 0.3635, 0.6911], ["Si", 0.7936, 0.9521, 0.6058], ["O", 0.503, 0.0286, 0.2161], ["Si", 0.2671, 0.4067, 0.4362], ["O", 0.2755, 0.2278, 0.7965], ["O", 0.8127, 0.2748, 0.8284], ["O", 0.6312, 0.2199, 0.8951], ["O", 0.4901, 0.5662, 0.5642], ["Al", 0.1316, 0.7161, 0.7963], ["O", 0.4182, 0.7263, 0.6022], ["Al", 0.4538, 0.0866, 0.5852], ["O", 0.566, 0.4731, 0.4894], ["Si", 0.8581, 0.482, 0.476], ["O", 0.891, 0.3818, 0.444], ["O", 0.0595, 0.6849, 0.3068], ["Si", 0.541, 0.7013, 0.5954], ["O", 0.9041, 0.7443, 0.69], ["O", 0.7213, 0.3765, 0.507], ["O", 0.8532, 0.2407, 0.6572], ["O", 0.3066, 0.1492, 0.3595], ["Al", 0.0824, 0.9532, 0.492], ["O", 0.7109, 0.7155, 0.4087], ["O", 0.6879, 0.8165, 0.5773], ["Al", 0.0144, 0.9346, 0.6893], ["O", 0.4301, 0.2138, 0.4461], ["Si", 0.3984, 0.3, 0.6], ["Al", 0.396, 0.355, 0.7556], ["O", 0.0366, 0.1479, 0.3054], ["O", 0.0045, 0.9493, 0.7514], ["Al", 0.744, 0.7399, 0.6868], ["O", 0.0303, 0.883, 0.3038], ["O", 0.0463, 0.2364, 0.8101], ["O", 0.2313, 0.9763, 0.7855], ["Al", 0.2075, 0.794, 0.6826], ["O", 0.9786, 0.5733, 0.5128], ["Al", 0.9296, 0.6154, 0.7133], ["O", 0.1439, 0.1331, 0.6803], ["O", 0.1001, 0.3754, 0.6837], ["O", 0.473, 0.1741, 0.82], ["Al", 0.9253, 0.7067, 0.3253], ["O", 0.3749, 0.8684, 0.6955], ["Al", 0.6965, 0.2488, 0.5471], ["Al", 0.219, 0.2735, 0.5327], ["O", 0.9278, 0.1812, 0.477], ["Si", 0.1226, 0.7169, 0.507], ["H", 0.7189, 0.835, 0.3049], ["H", 0.8122, 0.3283, 0.218], ["H", 0.588, 0.0313, 0.213], ["H", 0.6709, 0.6103, 0.2241], ["H", 0.7091, 0.2415, 0.8737], ["H", 0.2579, 0.2501, 0.9037], ["H", 0.3225, 0.0472, 0.9282], ["H", 0.0786, 0.505, 0.8335]]}, "definitions": "The barrier for holes is the channel's valence edge less the insulator's, and that for electrons is the insulator's conduction edge less the channel's. By our own rule, the glass's valence edge passes over one filled level for every 20 anions, which in oxides usually puts it 0.2 to 0.7 eV under the highest, and with nitrogen can put it further. Its conduction edge passes over up to as many empty levels that are spread over fewer than ten atoms.", "run_times": ["r²SCAN and HSE06 on the channel in our DFT code, 2 runs (3 to 12 atoms): 10 to 58 s each on 16 vCPUs (AMD EPYC).", "melt, quench and vibrations of the glass with PET-MAD, 6 runs (121 atoms): 1,973 to 2,787 s each on 4 vCPUs (AMD EPYC).", "r²SCAN relaxation of the glass in our DFT code, 6 runs (121 atoms): 88 to 274 s each on 16 vCPUs (AMD EPYC).", "levels of the glass in our DFT code, once with HSE06 and twice with dielectric-dependent PBE0, 6 runs (121 atoms): 221 to 248 s each on 16 vCPUs (AMD EPYC).", "melt and quench of the film with PET-MAD, 16 runs (155 atoms): 986 to 2,612 s each on 4 vCPUs (AMD EPYC, Intel Xeon).", "relaxation of the sheet on the film with PET-MAD and D3, 16 runs (191 atoms): 326 to 920 s each on 4 vCPUs (AMD EPYC, Intel Xeon).", "r²SCAN+rVV10 relaxation of the stack in our DFT code, 16 runs (191 atoms): 73 to 183 s each on 16 vCPUs (AMD EPYC, Intel Xeon)."]}